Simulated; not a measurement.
{"formula": "La5Co2Te", "space_group": "I4/mcm", "property": "magnetic ground state among collinear orders", "method": {"name": "r²SCAN", "program": "dft", "known_error": "On metals of V to Ni other than oxides and halides in our tests, it told rightly whether a magnet has a net moment or is an antiferromagnet in 82 of 96, made strong magnets' net moments 14% too large on average, and gave moments to 13 of 22 that have no magnetic order. Its competing phases and elements may have used any of our builds. Put on one zero, their energies agreed within 0.13 meV per atom in nine of ten, but about one magnetic run in fifty ended in another state."}, "notes": ["The moments are spins alone, and a site's is that within a sphere whose radius is about 0.4 of its atom's shortest bond.", "A label such as La1 counts that element's sites, in the structure's order.", "The values with spin–orbit coupling rest on a further run, with no atom moved and the spins started along c. All the others leave it out.", "Moments that are too large can reverse the polarisation's sign, as they do in iron.", "In our tests r²SCAN made most magnetic metals' net moments too large, a few by over half. A weak moment can be several times too large, and even a large one may not be real."], "caution": "Some of these results are doubtful; see the notes after them.", "values": {"magnetic_order": "ferrimagnetic", "kind_of_order_is_decided_in_this_method": false, "net_moment_μB_per_formula_unit": 0.21, "magnetisation_T": 0.011, "site_moments_μB": {"La1": -0.24, "La2": -0.07, "Co": 0.79}, "spin_polarisation_at_fermi_level_percent": -10, "with_spin_orbit": {"sizes_of_spin_moments_μB": {"La": {"from": 0.07, "to": 0.24}, "Co": 0.77}, "net_spin_moment_μB_per_formula_unit": 0.15}, "without_it_on_the_same_k_points": {"sizes_of_spin_moments_μB": {"La": {"from": 0.07, "to": 0.24}, "Co": 0.78}, "net_spin_moment_μB_per_formula_unit": 0.15}, "list_of_orders": [{"order": "spins opposed in none of the Co–Co pairs at 3.82 Å, all at 4.21 Å and none at 5.95 Å (1.0 μB on Co)", "energy_meV_per_magnetic_atom": -0.8}, {"order": "parallel spins on Co", "energy_meV_per_magnetic_atom": 0}, {"order": "spins opposed in half of the Co–Co pairs at 3.82 Å, 3/4 at 4.21 Å and half at 5.95 Å", "energy_meV_per_magnetic_atom": 4.1}, {"order": "spins opposed in half of the Co–Co pairs at 3.82 Å, half at 4.21 Å and half at 5.95 Å", "energy_meV_per_magnetic_atom": 6.8}, {"order": "spins opposed in all of the Co–Co pairs at 3.82 Å, half at 4.21 Å and all at 5.95 Å", "energy_meV_per_magnetic_atom": 10.1}]}, "structure": {"cell": {"a": 8.001, "c": 14.042}, "sites": [["La", "4c", 0, 0, 0], ["La", "16l", 0.1499, 0.6499, 0.1321], ["Co", "8h", 0.3313, 0.8313, 0], ["Te", "4a", 0, 0, 0.25]], "relaxed_in": "r²SCAN", "starting_structure": "a calculated one from the Alexandria database"}, "ground_state": {"method": "r²SCAN", "program": "dft", "energy_above_hull_meV_per_atom": 98}, "notes_on_the_results": {"notes": ["By their coarse meshes of k-points, the list's energies can be several meV off.", "The polarisation is averaged over about 0.1 eV, and is negative since it favours the minority spin.", "The magnetic order is undecided, since the lowest states are too close to rank with confidence. The values are for one of them. The pairs that Te bridges at over 140° are La–Te–La at 7.02 Å (180°), all parallel. The sites' moments are largely cancelled by an opposed spin that is spread over the other atoms and between them.", "This is the lowest state found from 12 collinear starts. The list's distances and energies, per Co, are from rougher runs with fewer k-points, on the structure relaxed from parallel spins. With the two compared states relaxed and with the full k-points, the best other state whose large spins aren't parallel lies 0.4 meV per Co higher. The list leaves out further states, from +9.7 up."]}}